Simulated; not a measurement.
{"case": "Sb in place of Si at the interface of C49-TiSi₂(010) on Si(001)", "method": "The results below are calculated by density functional theory, and not measured. Each follows the name of its functional. The learned potential PET-MAD relaxed 226 starting structures. From its lowest, undistorted sites and displacements of the best, r²SCAN in our DFT code (PAW, 500 eV, Gaussian smearing of 0.1 eV) relaxed 29 to 0.02 eV/Å on a shifted 3×3 k-mesh, and gave the listed sites' values on 6×6. The slab has a dipole correction. Its two ends are held, at the distance that PET-MAD's relaxation or else the clean cell gave, unless r²SCAN's stress across it was over 0.3 GPa and so reset that. HSE06, also in our DFT code, ran on the whole cell at r²SCAN's structures. Its value is its difference from r²SCAN on 4×4, added to r²SCAN's. Taking that on 3×3 instead moves the energies and shifts that are given by up to 0.02 eV. For 4 of HSE06's sites our DFT code warned that a state with a gap or unpaired electrons might lie lower, which wasn't pursued. Band edges are the bulk crystal's in the same functional, placed in the cell by the potential at its atoms. For the lower density, only each region's lowest site, and any undistorted rival of a distorted one, were relaxed again by r²SCAN in a wider cell, with spin where they had it and values on 3×3. The meshes leave a change of under about 0.03 eV between the densities unresolved. A site has spin only where a moment is given. Nothing has spin–orbit coupling.", "check_against_measurements": "This method failed its check against measurements: r²SCAN missed 14 segregation and partition energies at silicides and germanides by 0.46 eV (root mean square), against 0.28 eV for guessing zero, though nearly all of those rest on one study each and about half weren't at equilibrium. Its shifts at the lowest site missed 22 measured changes in the effective barrier, mostly at unknown densities of dopant, by 0.26 eV, against 0.29 eV for guessing no change, and had the right sign for only 11 of the 15 that were 0.1 eV or more. No measurement tested the segregation energy from the semiconductor's interior, which site is lowest, the barriers themselves, or any value in HSE06 or at the lower density.", "numerical_checks": "In 24 cases at contacts, r²SCAN single points in VASP came within 0.08 eV of our DFT code's for one segregation energy each and any shift, and a finer k-mesh moved those by up to 0.04 eV. A longer search found no lower site for that energy but for a form of Se in Si that only a dense sheet can take. A slab thinner by a fifth moved four dopants' energies at one contact by up to 0.07 eV from the semiconductor's interior and 0.13 eV from the metal's.", "limits": "This is one ordered interface at 0 K, with one dopant atom in each cell. It has no steps, dislocations, vacancies, clusters or second phases, which can dominate a real sample, and nothing tests whether so much of the dopant would dissolve.", "interface": "Calculated figures here are r²SCAN's, unless another method is named. C49-TiSi₂ (space group Cmcm, with a = 3.53, b = 13.52 and c = 3.57 Å before straining) is laid with its (010) face on Si(001), and its [0 0 1] direction along the semiconductor's [1 3 0]. The semiconductor has r²SCAN's own lattice, and the contact is strained to fit it, by −3.4% along that direction and −2.4% across it. That leaves it under a mean compression of 8.3 GPa, which a relaxed film lacks. That stress raises a dopant's energy inside the contact by about 0.26 eV for each 5 Å³ that it adds, and does the opposite for one that shrinks the crystal. This orientation was picked because it fits a small cell, and needn't be the one in which a real film grows. The Si ends in a plane of 4 Si, with 1 bond between those atoms. The next plane has 5 Si, and the one over it 5 Ti. The bonds from the semiconductor to the contact, up to 1.2 times the sum of the covalent radii, are 6 Si–Si of 2.36 to 2.56 Å and 4 Si–Ti of 2.67 to 2.79 Å. The slab has 29 Å of the semiconductor under 17 Å of the contact. The contact's far face is held on the strained crystal's sites, and is bare. Hydrogen closes every bond of the semiconductor's far face. The learned potential PET-MAD searched over where each crystal ends and how the two lie, with single atoms of Ti and Si added or removed, and r²SCAN relaxed 10 of its lowest structures. The lowest of those was taken. Short anneals with that potential then found no lower arrangement of the same atoms, and in r²SCAN another is only 0.10 eV higher. The search may have missed a lower structure, and kept only abrupt ones, so any mixing or further reaction of the two crystals is left out. The structure wasn't compared with a measured one.", "definitions": "The segregation energy is that of the cell with Sb on the lowest site found at the interface, less that with it on the lowest found in one side's interior, both in place of Si. It is negative where the dopant prefers the interface, which reaches from about 3.9 Å under the boundary to 4.7 Å over it. The boundary is the height at which Si, below, meets C49-TiSi₂. The energies in sites count from that lowest site at the interface. Every cell is neutral and has one dopant, so in an interior too the dopants form a sheet. Its carriers can pass to the other side, 1 to 2 nm away, so that reference isn't a bulk crystal's at a set Fermi level. The shift is the doped cell's barrier for electrons less the clean cell's, from the electrostatic potential at the deep atoms of each side, so that it includes any band bending in the first 1 to 2 nm. The barrier for holes changes by as much the other way. A barrier lies between the Fermi level and a band edge of bulk Si, and is negative where the Fermi level is in that band. Sb was also tried in place of Ti or as an interstitial, with DFT only where the potential put that near the lowest. Sites that replace different atoms are compared at the chemical potentials that the crystals Si and TiSi₂ set.", "warnings": ["Some of these results are doubtful; see the notes after them."], "dopant_density_in_1e14_per_cm2": 1.69, "segregation_energy_eV": {"from the interior of Si": {"r2SCAN": -1.11, "HSE06": -1.15}, "from the interior of C49-TiSi₂": {"r2SCAN": -2.02, "HSE06": -1.99}}, "electron_barrier_shift_eV": {"r2SCAN": null, "HSE06": null}, "lowest_site_at_the_interface": {"relaxed_in": "r2SCAN", "place": "the first atomic layer of C49-TiSi₂", "sort": "in place of Si", "height_over_the_boundary_A": 0.2, "neighbours": "4 Ti at 2.84 to 2.89 Å and 2 Si at 2.85 to 2.86 Å", "replaces_atom": 88, "an_atom_beside_it_bonds_to_one_beside_its_copy_in_the_next_cell": true, "largest_move_of_another_atom_A": 0.7}, "partition_energy_eV": {"inside C49-TiSi₂ less inside Si": {"r2SCAN": 0.91, "HSE06": 0.84}}, "barriers_eV": {"r2SCAN": {"clean": {"for electrons": 0.4, "for holes": 0.38}}, "HSE06": {"clean": {"for electrons": 0.53, "for holes": 0.62}}}, "at_a_lower_density_in_r2SCAN": {"dopant_density_in_1e14_per_cm2": 0.84, "segregation_energy_eV": {"from the interior of Si": -0.97, "from the interior of C49-TiSi₂": -1.94}, "electron_barrier_shift_eV": 0.03, "neighbours_at_the_interface": "2 Si at 2.56 Å and 4 Ti at 2.83 to 2.86 Å"}, "sites": [{"relaxed_in": "r2SCAN", "place": "the interior of Si", "sort": "in place of Si", "height_over_the_boundary_A": -15.8, "neighbours": "4 Si at 2.57 Å", "replaces_atom": 61, "counts_as_the_interface": false, "energy_eV": {"r2SCAN": 1.11, "HSE06": 1.15}, "raises_the_upper_ends_levels_against_the_lowers_by_eV": {"r2SCAN": 0.48}}, {"relaxed_in": "r2SCAN", "place": "the sixth atomic layer of Si", "sort": "in place of Si", "height_over_the_boundary_A": -7.6, "neighbours": "4 Si at 2.56 Å", "replaces_atom": 49, "counts_as_the_interface": false, "energy_eV": {"r2SCAN": 0.94}, "raises_the_upper_ends_levels_against_the_lowers_by_eV": {"r2SCAN": 0.42}}, {"relaxed_in": "r2SCAN", "place": "the third atomic layer of Si", "sort": "in place of Si", "height_over_the_boundary_A": -3.4, "neighbours": "4 Si at 2.57 to 2.59 Å", "replaces_atom": 91, "counts_as_the_interface": true, "energy_eV": {"r2SCAN": 0.6, "HSE06": 0.57}, "electron_barrier_shift_eV": {"r2SCAN": -0.39, "HSE06": -0.51}}, {"relaxed_in": "r2SCAN", "place": "the first atomic layer of Si", "sort": "in place of Si", "height_over_the_boundary_A": -0.9, "neighbours": "3 Si at 2.55 to 2.62 Å and 1 Ti at 2.82 Å", "replaces_atom": 81, "counts_as_the_interface": true, "energy_eV": {"r2SCAN": 0.16}, "electron_barrier_shift_eV": {"r2SCAN": -0.03}}, {"relaxed_in": "r2SCAN", "place": "the first atomic layer of C49-TiSi₂", "sort": "in place of Si", "height_over_the_boundary_A": 0.2, "neighbours": "4 Ti at 2.84 to 2.89 Å and 2 Si at 2.85 to 2.86 Å", "replaces_atom": 88, "an_atom_beside_it_bonds_to_one_beside_its_copy_in_the_next_cell": true, "largest_move_of_another_atom_A": 0.7, "counts_as_the_interface": true, "energy_eV": {"r2SCAN": 0.0, "HSE06": 0.0}, "electron_barrier_shift_eV": {"r2SCAN": null, "HSE06": null}}, {"relaxed_in": "r2SCAN", "place": "the first atomic layer of C49-TiSi₂", "sort": "in place of Si", "height_over_the_boundary_A": 0.2, "neighbours": "2 Si at 2.63 to 2.64 Å and 4 Ti at 2.85 to 2.89 Å", "replaces_atom": 88, "counts_as_the_interface": true, "energy_eV": {"r2SCAN": 0.02, "HSE06": 0.0}, "electron_barrier_shift_eV": {"r2SCAN": 0.1, "HSE06": 0.11}}, {"relaxed_in": "r2SCAN", "place": "the first atomic layer of C49-TiSi₂", "sort": "in place of Si", "height_over_the_boundary_A": 0.6, "neighbours": "1 Si at 2.60 Å and 4 Ti at 2.68 to 2.84 Å", "replaces_atom": 94, "counts_as_the_interface": true, "energy_eV": {"r2SCAN": 0.17}, "electron_barrier_shift_eV": {"r2SCAN": 0.11}}, {"relaxed_in": "r2SCAN", "place": "the first atomic layer of C49-TiSi₂", "sort": "in place of Si", "height_over_the_boundary_A": 0.6, "neighbours": "1 Si at 2.51 Å and 4 Ti at 2.69 to 2.80 Å", "replaces_atom": 82, "moved_off_that_site_A": 0.4, "counts_as_the_interface": true, "energy_eV": {"r2SCAN": 0.08}, "electron_barrier_shift_eV": {"r2SCAN": 0.09}}, {"relaxed_in": "r2SCAN", "place": "the interior of C49-TiSi₂", "sort": "in place of Si", "height_over_the_boundary_A": 10.6, "neighbours": "4 Si at 2.57 Å and 4 Ti at 2.70 to 2.71 Å", "replaces_atom": 140, "counts_as_the_interface": false, "energy_eV": {"r2SCAN": 2.02, "HSE06": 1.99}}, {"relaxed_in": "r2SCAN", "place": "the interior of C49-TiSi₂", "sort": "in place of Si", "height_over_the_boundary_A": 10.6, "neighbours": "4 Si at 2.57 Å and 4 Ti at 2.71 Å", "replaces_atom": 139, "counts_as_the_interface": false, "energy_eV": {"r2SCAN": 2.04}}], "change_in_an_electrons_potential_energy": {"about": "In r²SCAN, with the dopant on that lowest site: the median over the other atoms in slices of 4 Å, against the deep atoms of Si.", "height_over_the_boundary_A": [-29, -26, -23, -19, -14, -10, -6, -2, 3, 7, 10, 14, 17], "eV": [0.0, 0.0, 0.0, 0.0, 0.0, 0.0, 0.01, -0.01, -0.14, -0.18, -0.18, -0.19, -0.19]}, "why_null": ["For r²SCAN's shift, HSE06's shift and a shift in sites: a site's form may exist only in a dense sheet, and no wider cell bore it out."], "structures": {"about": "Cartesian positions in Å, both relaxed in r²SCAN. The doped one has the lowest site at the interface, and began from PET-MAD's relaxed structure. Atoms count from 1.", "cell": [[7.6993, 0.0, 0.0], [0.0, 7.6993, 0.0], [0.0, 0.0, 61.1547]], "boundary_z": 37.22, "held_atoms": [1, 2, 9, 10, 17, 18, 25, 26, 33, 34, 35, 36, 37, 38, 39, 40, 141, 143, 144, 149, 151, 152, 157, 159, 160, 165, 167, 168, 173, 175, 176], "clean": ["Si 3.557 3.854 7.873", "Si 3.905 5.779 9.159", "Si 5.825 1.930 10.520", "Si 5.788 3.855 11.880", "Si 0.014 0.005 13.240", "Si 0.016 1.930 14.601", "Si 1.941 5.780 15.962", "Si 1.941 0.005 17.323", "Si 3.558 0.004 7.873", "Si 3.905 1.929 9.159", "Si 5.825 5.779 10.520", "Si 5.788 0.005 11.880", "Si 0.014 3.855 13.240", "Si 0.016 5.780 14.601", "Si 1.941 1.930 15.962", "Si 1.941 3.856 17.323", "Si 7.406 3.855 7.877", "Si 0.056 5.780 9.162", "Si 1.976 1.930 10.520", "Si 1.939 3.855 11.880", "Si 3.864 0.005 13.241", "Si 3.866 1.930 14.602", "Si 5.791 5.780 15.963", "Si 5.791 0.006 17.325", "Si 7.405 0.005 7.877", "Si 0.055 1.930 9.162", "Si 1.977 5.780 10.520", "Si 1.939 0.005 11.880", "Si 3.864 3.855 13.241", "Si 3.866 5.780 14.602", "Si 5.791 1.930 15.963", "Si 5.791 3.855 17.325", "H 2.084 3.853 7.670", "H 4.124 3.854 6.500", "H 2.085 0.004 7.669", "H 4.125 0.004 6.500", "H 0.270 3.855 6.503", "H 5.932 3.857 7.678", "H 5.931 0.006 7.679", "H 0.269 0.005 6.503", "Si 3.865 3.856 18.685", "Si 3.865 5.781 20.047", "Si 5.790 1.931 21.404", "Si 5.790 3.855 22.765", "Si 0.012 0.007 24.131", "Si 0.013 1.932 25.493", "Si 1.941 5.781 26.832", "Si 1.935 7.697 28.195", "Si 3.852 3.857 29.578", "Si 3.865 0.006 18.685", "Si 3.864 1.931 20.046", "Si 5.791 5.781 21.406", "Si 5.791 0.008 22.765", "Si 0.011 3.855 24.130", "Si 0.007 5.780 25.491", "Si 1.941 1.932 26.847", "Si 1.947 3.865 28.195", "Si 3.840 0.003 29.572", "Si 0.017 3.856 18.685", "Si 0.017 5.780 20.047", "Si 1.941 1.931 21.411", "Si 1.941 3.857 22.774", "Si 3.871 0.007 24.130", "Si 3.869 1.931 25.493", "Si 5.791 5.781 26.871", "Si 5.788 0.012 28.233", "Si 0.042 3.861 29.572", "Si 0.017 0.006 18.685", "Si 0.018 1.931 20.046", "Si 1.941 5.781 21.410", "Si 1.941 0.006 22.774", "Si 3.869 3.856 24.131", "Si 3.875 5.782 25.491", "Si 5.791 1.931 26.862", "Si 5.794 3.851 28.233", "Si 0.031 0.006 29.578", "Si 3.858 5.783 30.941", "Si 5.791 1.932 32.186", "Si 5.746 3.801 33.576", "Si 7.690 7.697 35.047", "Si 0.005 1.911 36.420", "Si 3.450 6.584 38.231", "Si 3.818 1.926 30.931", "Si 5.791 5.782 32.290", "Si 5.836 0.063 33.577", "Si 7.598 3.819 35.003", "Si 7.041 5.776 36.259", "Si 1.941 1.935 37.767", "Si 0.025 5.780 30.941", "Si 1.941 1.932 32.390", "Si 1.907 3.900 33.739", "Si 3.984 0.047 35.004", "Si 3.878 1.955 36.421", "Si 6.501 0.504 38.177", "Si 0.065 1.937 30.931", "Si 1.941 5.782 32.319", "Si 1.975 7.664 33.739", "Si 3.892 3.867 35.048", "Si 4.540 5.789 36.260", "Si 5.080 3.367 38.178", "Ti 1.166 7.320 38.961", "Ti 6.557 0.385 42.940", "Si 1.170 7.319 43.556", "Si 7.329 6.559 40.881", "Si 0.401 1.165 40.927", "Ti 4.208 1.212 38.957", "Ti 1.941 1.936 42.971", "Si 4.256 1.167 43.559", "Si 2.696 0.401 40.921", "Si 3.481 2.706 40.927", "Ti 2.716 4.250 38.961", "Ti 0.389 5.016 42.934", "Si 2.711 4.252 43.556", "Si 1.185 3.470 40.921", "Si 1.941 5.785 40.912", "Ti 7.373 2.658 38.957", "Ti 5.024 3.486 42.940", "Si 7.325 2.704 43.559", "Si 5.790 1.936 40.916", "Si 6.557 4.242 40.883", "Ti 5.791 5.785 38.748", "Ti 3.493 6.555 42.934", "Si 5.790 5.785 43.573", "Si 4.252 5.012 40.881", "Si 5.024 7.328 40.883", "Si 0.433 4.986 38.231", "Ti 2.710 0.396 45.803", "Si 0.400 1.162 45.160", "Ti 5.790 1.936 45.805", "Si 3.481 2.709 45.160", "Ti 4.252 5.016 45.806", "Si 1.941 5.785 45.165", "Ti 1.171 3.476 45.803", "Si 6.561 4.243 45.169", "Ti 7.329 6.555 45.806", "Si 5.020 7.327 45.169", "Ti 0.401 1.166 49.816", "Si 2.710 0.396 50.507", "Si 1.171 7.326 47.814", "Si 1.941 1.936 47.817", "Ti 4.250 1.166 52.649", "Si 1.941 1.936 52.151", "Si 2.711 0.397 54.654", "Si 3.480 2.706 54.655", "Ti 3.481 2.706 49.816", "Si 5.790 1.936 50.507", "Si 4.251 1.166 47.815", "Si 5.020 3.476 47.819", "Ti 7.330 2.706 52.649", "Si 5.020 3.476 52.151", "Si 5.790 1.936 54.654", "Si 6.560 4.246 54.655", "Ti 1.941 5.786 49.816", "Si 4.250 5.016 50.507", "Si 2.710 4.246 47.814", "Si 3.480 6.557 47.819", "Ti 5.790 5.786 52.649", "Si 3.481 6.556 52.150", "Si 4.250 5.016 54.654", "Si 5.020 7.326 54.655", "Ti 6.560 4.246 49.818", "Si 1.171 3.476 50.507", "Si 7.330 2.706 47.815", "Si 0.401 5.015 47.819", "Ti 2.710 4.246 52.649", "Si 0.401 5.016 52.150", "Si 1.171 3.476 54.654", "Si 1.941 5.786 54.655", "Ti 5.021 7.326 49.818", "Si 7.330 6.556 50.507", "Si 5.790 5.786 47.816", "Si 6.561 0.396 47.819", "Ti 1.171 7.326 52.649", "Si 6.560 0.396 52.151", "Si 7.330 6.556 54.654", "Si 0.401 1.166 54.655"], "doped": ["Si 3.557 3.854 7.782", "Si 3.905 5.779 9.068", "Si 5.825 1.929 10.428", "Si 5.788 3.854 11.787", "Si 0.014 0.004 13.148", "Si 0.016 1.929 14.508", "Si 1.941 5.778 15.868", "Si 1.941 0.004 17.228", "Si 3.558 0.004 7.782", "Si 3.905 1.929 9.068", "Si 5.825 5.779 10.428", "Si 5.788 0.004 11.787", "Si 0.014 3.854 13.147", "Si 0.016 5.778 14.508", "Si 1.941 1.929 15.868", "Si 1.941 3.854 17.228", "Si 7.406 3.855 7.786", "Si 0.056 5.780 9.071", "Si 1.976 1.929 10.428", "Si 1.939 3.854 11.788", "Si 3.864 0.004 13.148", "Si 3.867 1.929 14.509", "Si 5.791 5.778 15.870", "Si 5.791 0.004 17.231", "Si 7.405 0.005 7.786", "Si 0.055 1.930 9.070", "Si 1.977 5.779 10.429", "Si 1.939 0.004 11.788", "Si 3.864 3.854 13.148", "Si 3.867 5.778 14.509", "Si 5.791 1.929 15.870", "Si 5.791 3.853 17.232", "H 2.084 3.853 7.579", "H 4.124 3.854 6.409", "H 2.085 0.004 7.578", "H 4.125 0.004 6.409", "H 0.270 3.855 6.412", "H 5.932 3.857 7.587", "H 5.931 0.006 7.588", "H 0.269 0.005 6.411", "Si 3.864 3.854 18.591", "Si 3.864 5.778 19.951", "Si 5.791 1.929 21.307", "Si 5.790 3.853 22.666", "Si 0.010 0.004 24.035", "Si 0.006 1.930 25.395", "Si 1.941 5.778 26.731", "Si 1.933 7.701 28.084", "Si 3.839 3.854 29.481", "Si 3.864 0.004 18.590", "Si 3.864 1.929 19.951", "Si 5.791 5.778 21.308", "Si 5.792 0.004 22.666", "Si 0.008 3.854 24.033", "Si 0.005 5.778 25.394", "Si 1.941 1.929 26.735", "Si 1.949 3.856 28.084", "Si 3.825 0.005 29.470", "Si 0.018 3.854 18.591", "Si 0.019 5.778 19.952", "Si 1.941 1.929 21.318", "Si 1.941 3.854 22.680", "Si 3.875 0.004 24.033", "Si 3.876 1.927 25.395", "Si 5.791 5.778 26.779", "Si 5.788 0.005 28.148", "Si 0.057 3.852 29.471", "Si 0.018 0.004 18.591", "Si 0.019 1.929 19.952", "Si 1.941 5.778 21.317", "Si 1.942 0.004 22.680", "Si 3.873 3.853 24.035", "Si 3.878 5.779 25.395", "Si 5.791 1.928 26.777", "Si 5.794 3.852 28.148", "Si 0.044 0.003 29.482", "Si 3.823 5.786 30.836", "Si 5.791 1.928 32.084", "Si 5.730 3.840 33.418", "Si 7.644 7.739 34.960", "Si -0.644 1.975 36.235", "Si 3.464 6.563 38.145", "Si 3.813 1.923 30.836", "Si 5.791 5.778 32.108", "Si 5.851 0.016 33.418", "Si 7.546 3.854 34.865", "Si 7.041 5.781 36.166", "Sb 1.942 1.938 37.444", "Si 0.060 5.770 30.838", "Si 1.942 1.928 32.306", "Si 1.923 3.866 33.696", "Si 4.035 0.003 34.867", "Si 4.529 1.878 36.242", "Si 6.552 0.468 38.318", "Si 0.070 1.934 30.837", "Si 1.943 5.776 32.285", "Si 1.963 7.688 33.694", "Si 3.941 3.814 34.965", "Si 4.544 5.775 36.170", "Si 5.029 3.407 38.325", "Ti 1.187 7.300 38.963", "Ti 6.559 0.387 42.942", "Si 1.169 7.323 43.555", "Si 7.330 6.559 40.893", "Si 0.403 1.169 40.917", "Ti 4.228 1.185 38.953", "Ti 1.940 1.937 42.967", "Si 4.255 1.170 43.557", "Si 2.706 0.402 40.908", "Si 3.478 2.706 40.919", "Ti 2.694 4.275 38.964", "Ti 0.393 5.016 42.950", "Si 2.712 4.251 43.555", "Si 1.174 3.473 40.907", "Si 1.941 5.786 40.924", "Ti 7.352 2.689 38.954", "Ti 5.022 3.486 42.942", "Si 7.325 2.704 43.557", "Si 5.790 1.937 40.912", "Si 6.556 4.248 40.889", "Ti 5.791 5.787 38.798", "Ti 3.488 6.558 42.950", "Si 5.790 5.787 43.572", "Si 4.251 5.015 40.892", "Si 5.025 7.325 40.889", "Si 0.419 5.010 38.144", "Ti 2.709 0.398 45.805", "Si 0.399 1.165 45.161", "Ti 5.790 1.937 45.805", "Si 3.481 2.709 45.161", "Ti 4.252 5.016 45.805", "Si 1.940 5.786 45.162", "Ti 1.172 3.476 45.805", "Si 6.562 4.244 45.169", "Ti 7.329 6.557 45.805", "Si 5.018 7.329 45.169", "Ti 0.401 1.167 49.817", "Si 2.710 0.396 50.505", "Si 1.170 7.326 47.814", "Si 1.940 1.937 47.816", "Ti 4.250 1.166 52.649", "Si 1.940 1.936 52.147", "Si 2.711 0.397 54.654", "Si 3.480 2.706 54.655", "Ti 3.480 2.706 49.817", "Si 5.790 1.936 50.505", "Si 4.250 1.167 47.815", "Si 5.020 3.477 47.818", "Ti 7.330 2.706 52.649", "Si 5.020 3.476 52.149", "Si 5.790 1.936 54.654", "Si 6.560 4.246 54.655", "Ti 1.940 5.786 49.816", "Si 4.250 5.016 50.505", "Si 2.711 4.246 47.814", "Si 3.480 6.557 47.818", "Ti 5.790 5.786 52.649", "Si 3.480 6.556 52.148", "Si 4.250 5.016 54.654", "Si 5.020 7.326 54.655", "Ti 6.560 4.246 49.816", "Si 1.171 3.477 50.505", "Si 7.330 2.706 47.815", "Si 0.401 5.015 47.817", "Ti 2.710 4.246 52.649", "Si 0.400 5.016 52.148", "Si 1.171 3.476 54.654", "Si 1.941 5.786 54.655", "Ti 5.021 7.326 49.816", "Si 7.330 6.556 50.505", "Si 5.790 5.786 47.815", "Si 6.560 0.396 47.818", "Ti 1.171 7.326 52.649", "Si 6.560 0.396 52.148", "Si 7.330 6.556 54.654", "Si 0.401 1.166 54.655"]}, "notes_on_the_results": {"warnings": ["On some of the other sites r²SCAN's Fermi level reaches a band edge, which limits their shifts.", "In r²SCAN the fit leaves C49-TiSi₂ under a mean pressure of 8.3 GPa, which can move a misfitting dopant's energy there by tenths of an eV from a relaxed film's.", "On one or more of the main sites, an atom beside Sb bonds to one beside its copy in the next cell. A lone dopant may not be able to take that form, so any values at the lower density are the better guide.", "In r²SCAN a site about halfway to the interior of Si differs from the like site there by −0.17 eV, so that reference depends on its depth or its neighbours."]}, "run_times": ["r²SCAN relaxation in our DFT code, 39 runs (176 to 352 atoms): 179 to 927 s each on 16 vCPUs (AMD EPYC).", "search of the dopant's sites with the learned potential PET-MAD (176 atoms): 793 s on 16 vCPUs (AMD EPYC).", "r²SCAN single point in our DFT code, 28 runs (2 to 352 atoms): 3 to 966 s each on 16 vCPUs (AMD EPYC, Intel Xeon).", "HSE06 single point in our DFT code, 6 runs (176 atoms): 504 to 1,239 s each on 60 vCPUs (Intel Xeon).", "HSE06 single point in our DFT code, 6 runs (176 atoms): 299 to 401 s each on 32 vCPUs (AMD EPYC).", "r²SCAN single point in our DFT code, 4 runs (352 atoms): 275 to 530 s each on 32 vCPUs (AMD EPYC).", "r²SCAN band edges of a bulk crystal in our DFT code, 2 runs (2 atoms): 5 s each on 16 vCPUs (AMD EPYC).", "HSE06 band edges of a bulk crystal in our DFT code (2 atoms): 7 s on 16 vCPUs (AMD EPYC)."]}